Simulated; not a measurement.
{"step": "Ge–H–Ge → Ge–Ge + H on a nearby anion, in a cell of charge +1", "site": "one of the stack's own Ge–Ge bonds", "place": "1.1 Å into the Ge from interface 2, Ge(001) under nitrided GeO₂", "stack": "nitrided GeO₂ on Ge(001)", "series": ["the reactions of one bond (at Ge5–Ge6, one of the stack's own Ge–Ge bonds) in a stack of nitrided GeO₂ on Ge(001), by the reagent"], "model": "The clean cell has 193 atoms and is 11.4 × 11.4 Å in the plane. It repeats 17 Å of Ge and 11 Å of amorphous GeO₂, with no vacuum. In the plane the Ge has r²SCAN's lattice constant (a = 5.677 Å). The film is one small, fully bonded network of about 3.6 g/cm³, which stands in for the glass. It has five N atoms near interface 1 and three near interface 2, but its band edges and permittivity are taken as the pure oxide's. The channel's atoms with one, two and three bonds to O or N number 1, 7 and 0 at interface 1, and 4, 3 and 1 at interface 2. The cell is one of 48 networks that were annealed by switching bonds under a model of springs, with four H atoms on chosen sorts of site. The learned potential PET-MAD relaxed the lowest, and r²SCAN chose among eight for a low energy, a clean gap, a small field in the channel and a usual density. The cell was aged until 47 anneals and pushes with PET-MAD proposed nothing that r²SCAN put 0.01 eV lower. r²SCAN then relaxed its atoms and its period. A real interface has many local structures, and this is only one.", "method": "Plane-wave PAW DFT in our DFT code, with waves that fade out about a cutoff of 510 eV and end at 561, the one k-point (¼, ¼, ¼) and 0.01 eV of Gaussian smearing. A model of springs sketched routes for this step, with its possible partners and the sides from which they meet. A learned potential followed those, and proposed 2 routes. The meta-GGA r²SCAN took a single point at each one's top, and relaxed the ends of each, with all atoms free in a fixed lattice. It ran a climbing-image nudged elastic band of five inner images on 2 of them, and the one with about the lowest top is given, with a preference for the named bonds and for low ends. The screened hybrid HSE06 then relaxed that route's ends and band again. The values in the double range-separated hybrid HISS are single points on HSE06's structures. A charge's periodic images are removed by this study's own solution of Komsa and Pasquarello's model for layered dielectrics. A band edge is the bulk's in the same functional, lined up by the potential in its layer. Every functional's start, top and end were solved with a search for lower electronic states. This is one step at one site of one model, and another mechanism can be lower. The energies have no vibrations, tunnelling or temperature.", "known_errors": "Against 10 measured activation energies of H₂'s reaction with dangling bonds and of the H's loss, with zero-point terms, HSE06 was 0.35 eV off on average (16% of their size). That missed our marks, but beat predicting no change between like cases. The others' mean misses were: HISS 0.36 eV (17%), r²SCAN 0.39 eV (18%). At the Si and Ge of a channel, its barriers counted from H₂ in the gas were on average 0.33 eV too low (21%), and its energies to free an H atom 0.48 eV too high (18%). Some of the measured barriers count from H₂ dissolved in the oxide, which could move that first error by 0.1 eV (6%) either way. Those are all in Si, SiGe, SiC or SiO₂, and no other material's, passivant's or step's energy was checked. In 162 cases drawn at random, a wider search from another seed found a top over 0.1 eV lower in r²SCAN for 11, by up to 1.05 eV (65% of its barrier). In 124 cases, VASP's r²SCAN barrier on the same structures differed by 0.01 eV on average (0.9%).", "notes": ["In r²SCAN another route's end, with the products placed otherwise, lies 0.11 eV under this one's, so the barrier from there is that much higher."], "conventions": "The reaction energy is the end's less the start's. Each is this route's own local minimum, with the reactants or the products side by side, and their lowest form can lie well under it. Atoms keep their numbers in the clean stack, but for added ones and the site's own H, which follow those, and z runs across the layers. Each near atom is given in one periodic image, so a bond may cross the cell's edge. An IAO charge is an atom's charge in our DFT code's intrinsic atomic orbitals. This thin cell's gap is wider than the bulk's, so it can hold a carrier on atoms that it would leave in a thick layer.", "bonds_in_HSE06": {"broken": ["Ge5–H194", "Ge6–H194"], "formed": ["Ge5–Ge6", "O174–H194"]}, "barrier_eV": {"HSE06": 1.77, "HISS": 1.95, "r²SCAN": 1.75}, "reverse_barrier_eV": {"HSE06": 2.46, "HISS": 2.73, "r²SCAN": 2.3}, "reaction_energy_eV": {"HSE06": -0.69, "HISS": -0.77, "r²SCAN": -0.56}, "agreement_of_the_functionals": {"spread_of_the_barrier": "0.20 eV, or 11% of HSE06's barrier", "all_give_the_reaction_energy_one_sign": true}, "paths": {"HSE06": {"distance_along_it_angstrom": [0.0, 1.56, 2.51, 3.38, 4.34, 5.13, 5.97], "uncorrected_energy_eV": [0.0, 1.77, 0.18, -0.33, -0.47, -0.61, -0.73], "lengths_angstrom": {"Ge5–Ge6": [3.32, 2.85, 2.53, 2.49, 2.49, 2.48, 2.48], "Ge5–H194": [1.69, 1.85, 2.65, 3.47, 4.05, 4.13, 4.11], "Ge6–H194": [1.72, 1.72, 2.21, 2.52, 2.69, 2.62, 2.55], "O174–H194": [2.57, 1.38, 0.97, 0.97, 0.97, 0.97, 1.02]}}, "r²SCAN": {"distance_along_it_angstrom": [0.0, 1.57, 2.49, 3.39, 4.28, 5.1, 5.99], "uncorrected_energy_eV": [0.0, 1.74, 0.3, -0.22, -0.34, -0.48, -0.6], "lengths_angstrom": {"Ge5–Ge6": [3.32, 2.85, 2.54, 2.49, 2.49, 2.49, 2.48], "Ge5–H194": [1.68, 1.87, 2.63, 3.49, 4.03, 4.14, 4.12], "Ge6–H194": [1.73, 1.73, 2.21, 2.53, 2.68, 2.63, 2.55], "O174–H194": [2.56, 1.39, 0.97, 0.97, 0.97, 0.98, 1.02]}}}, "hydrogen's_vibrations_in_r²SCAN": {"moving_atoms_with_all_others_held": ["H194"], "harmonic_modes_per_cm": {"start": [618, 886, 1691], "top": ["1277i", 885, 1581], "end": [946, 1295, 2580]}, "zero_point_energy_to_add_eV": {"barrier": {"H": -0.045, "D": -0.032}, "reverse_barrier": {"H": -0.146, "D": -0.103}, "reaction_energy": {"H": 0.101, "D": 0.071}}}, "rates": {"about": "Estimates as (kT/h) exp(−barrier/kT), with any zero-point term above, and with no entropy or tunnelling. They are for atoms that already lie as at that end, so the supply of a reactant isn't in them. A barrier under 0.15 eV has none, nor has a path with no top between its ends, or an end that is held or that lies over a dip. The isotope ratio is from the harmonic partition functions of the modes above. An error of 0.1 eV is a factor of 18 at 125 °C, and of 6 at 400 °C.", "forward at 125 °C": {"log10_per_second": {"HSE06": -8.9, "HISS": -11.2, "r²SCAN": -8.7}, "spread_in_decades": 2.5, "rate_over_that_with_D_for_every_moving_H": 1.6}, "forward at 400 °C": {"log10_per_second": {"HSE06": 0.2, "HISS": -1.1, "r²SCAN": 0.4}, "spread_in_decades": 1.5, "rate_over_that_with_D_for_every_moving_H": 1.5}, "reverse at 125 °C": {"log10_per_second": {"HSE06": -16.4, "HISS": -19.8, "r²SCAN": -14.3}, "spread_in_decades": 5.5, "rate_over_that_with_D_for_every_moving_H": 3.5}, "reverse at 400 °C": {"log10_per_second": {"HSE06": -4.2, "HISS": -6.2, "r²SCAN": -3.0}, "spread_in_decades": 3.2, "rate_over_that_with_D_for_every_moving_H": 2.2}}, "electrons_in_HSE06": {"gap of Ge, eV": 0.67, "start": {"iao_charges": {"H194": -0.14, "Ge5": 0.6, "Ge6": 0.68, "O174": -0.8}}, "top": {"iao_charges": {"H194": 0.19, "Ge5": 0.39, "Ge6": 0.49, "O174": -0.76}}, "end": {"iao_charges": {"H194": 0.39, "Ge5": 0.4, "Ge6": 0.35, "O174": -0.71}}}, "ends_in_HSE06": {"start": [{"atom": "H194", "bonds_angstrom": {"Ge5": 1.694, "Ge6": 1.721}, "bond_angles_degrees": [152.4]}, {"atom": "Ge5", "bonds_angstrom": {"H194": 1.694, "N106": 1.822, "Ge13": 2.409, "Ge14": 2.432}, "bond_angles_degrees": [88.2, 93.6, 97.4, 111.5, 121.5, 126.2]}, {"atom": "Ge6", "bonds_angstrom": {"H194": 1.721, "O174": 1.777, "Ge9": 2.428, "Ge16": 2.484}, "bond_angles_degrees": [85.9, 93.4, 94.5, 110.4, 116.8, 132.7]}, {"atom": "O174", "bonds_angstrom": {"Ge134": 1.764, "Ge6": 1.777}, "bond_angles_degrees": [130.0]}], "end": [{"atom": "H194", "bonds_angstrom": {"O174": 1.015}}, {"atom": "Ge5", "bonds_angstrom": {"N106": 1.856, "Ge13": 2.418, "Ge14": 2.433, "Ge6": 2.477}, "bond_angles_degrees": [98.6, 99.6, 107.9, 109.4, 115.5, 122.7]}, {"atom": "Ge6", "bonds_angstrom": {"O174": 1.997, "Ge9": 2.432, "Ge16": 2.466, "Ge5": 2.477}, "bond_angles_degrees": [91.6, 106.1, 107.9, 112.7, 114.0, 122.4]}, {"atom": "O174", "bonds_angstrom": {"H194": 1.015, "Ge134": 1.842, "Ge6": 1.997}, "bond_angles_degrees": [106.3, 111.5, 119.1]}]}, "near_atoms_in_HSE06_angstrom": {"start": {"H194": [-0.62, 0.4, 1.18], "O174": [0.58, 0.97, -1.03], "Ge6": [0.61, 1.5, 0.67], "Ge5": [-1.81, -0.76, 0.87], "N106": [-1.94, -0.5, -0.93], "Ge134": [-0.76, 0.37, -2.0], "Ge9": [2.36, 0.33, 1.89], "Ge14": [-0.41, -2.4, 1.99], "O160": [-0.25, -0.84, -3.18], "N107": [-1.55, 1.82, -2.71], "Ge22": [0.89, -0.94, 3.44], "Ge16": [-0.67, 3.22, 1.92], "Ge13": [-3.51, 0.47, 2.06], "Ge119": [-3.32, -1.43, -1.64], "O138": [0.68, 3.49, -2.65], "H108": [-2.48, 1.69, -3.09], "O166": [-3.66, -2.34, -0.17], "O149": [2.23, 3.78, -0.14], "Ge112": [-1.06, 3.53, -2.49], "Ge21": [-2.02, 1.85, 3.44], "O184": [-1.34, 4.44, -1.02], "Ge30": [-0.57, 0.45, 4.82], "Ge133": [1.96, 4.28, -1.81], "O165": [3.5, 3.88, -2.5]}, "top, those over 0.1 Å from the start": {"H194": [0.0, 0.0, 0.0], "O174": [0.55, 0.75, -1.02], "Ge6": [0.48, 1.44, 0.81], "Ge5": [-1.57, -0.54, 0.82], "Ge134": [-0.83, 0.36, -2.11], "O160": [-0.34, -0.83, -3.3], "Ge13": [-3.41, 0.49, 2.03], "O138": [0.7, 3.38, -2.53], "H108": [-2.55, 1.75, -2.98]}, "end, those over 0.1 Å from the start": {"H194": [0.75, 1.87, -1.57], "O174": [0.48, 0.99, -1.15], "Ge6": [0.26, 1.16, 0.83], "Ge5": [-1.57, -0.5, 0.84], "Ge134": [-0.93, 0.36, -2.15], "O160": [-0.4, -0.8, -3.35], "N107": [-1.64, 1.89, -2.76], "O138": [0.69, 3.24, -2.23], "H108": [-2.6, 1.82, -3.09], "O149": [2.3, 3.85, -0.05], "O184": [-1.55, 4.55, -1.1], "Ge133": [2.0, 4.3, -1.7]}}, "other_routes_in_r²SCAN": ["Its top lies 0.03 eV over the given one's."], "run_times": ["r²SCAN relaxation in our DFT code (193 atoms): 110 s on 16 vCPUs (AMD EPYC).", "r²SCAN single point with a search for lower states in our DFT code (193 atoms): 179 s on 16 vCPUs (AMD EPYC).", "sketches of the reaction's routes from a model of springs: 5 s on 2 vCPUs (AMD EPYC).", "searches for saddles and their ends with a learned potential, and not DFT (194 atoms): 17 s on one shared H100.", "r²SCAN single point in our DFT code, 2 runs (194 atoms): 109 to 113 s each on 16 vCPUs (Intel Xeon).", "r²SCAN relaxation of a reaction's end in our DFT code, 4 runs (194 atoms): 123 to 209 s each on 16 vCPUs (AMD EPYC, Intel Xeon).", "r²SCAN elastic band in our DFT code, 2 runs (194 atoms): 721 to 898 s each on 32 vCPUs (Intel Xeon).", "r²SCAN single point with a search for lower states in our DFT code, 3 runs (194 atoms): 16 to 21 s each on one H100.", "HSE06 relaxation in our DFT code (193 atoms): 240 s on 32 vCPUs (AMD EPYC).", "HSE06 single point with a search for lower states in our DFT code, 4 runs (193 to 194 atoms): 44 to 50 s each on one H100.", "HSE06 relaxation of a reaction's end in our DFT code, 2 runs (194 atoms): 22 to 29 s each on one H100.", "HSE06 elastic band in our DFT code (194 atoms): 131 s on one H100.", "HISS single point with a search for lower states in our DFT code, 4 runs (193 to 194 atoms): 56 to 85 s each on one H100.", "r²SCAN displacements of hydrogen in our DFT code, 3 runs (194 atoms): 260 to 463 s each on 16 vCPUs (AMD EPYC, Intel Xeon, Intel Xeon 6975P-C)."]}